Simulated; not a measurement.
{"formula": "Zr3Al4C6", "space_group": "R-3m", "property": "Bader charges", "method": {"name": "r²SCAN, with Bader's analysis of the density", "program": "our DFT code", "known_error": "In our tests on over 100 crystals, our DFT code's and VASP's mean charges of an element differed by 0.01 e in the median, and by about 0.3 e at most, in perchlorates, where our DFT code's match a calculation with all the electrons."}, "notes": ["Sites are numbered by element in the order of the structure's list, and are given only where an element's atoms differ by 0.05 e or more.", "A Bader charge is not an oxidation state: in a salt it's usually smaller, and in an alloy it also counts how the atoms share the space.", "Our own script averages the atoms' charges, and gives any maximum of the density on a bond between two like atoms of a non-metal or metalloid to those atoms.", "Electrons between the atoms, as in an electride, count as an atom's unless the density has a maximum there.", "The remaining notes are on the crystal's structure and ground state.", "A measured crystal that otherwise matches it is reported with a distortion to a lower symmetry, which the calculated one lacks."], "values": {"mean_charges_e": {"Zr": 2.02, "Al": 2.37, "C": -2.59}, "charges_of_unlike_sites_e": {"Al1": 2.39, "Al2": 2.34, "C1": -2.63, "C2": -3.1, "C3": -2.03}, "mean_basin_volumes_Å3": {"Zr": 11.5, "Al": 4.3, "C": 17.8}}, "structure": {"cell": {"a": 3.34, "c": 49.184}, "sites": [["Zr", "3a", 0, 0, 0], ["Zr", "6c", 0, 0, 0.3885], ["Al", "6c", 0, 0, 0.148], ["Al", "6c", 0, 0, 0.2314], ["C", "6c", 0, 0, 0.0837], ["C", "6c", 0, 0, 0.192], ["C", "6c", 0, 0, 0.3055]], "relaxed_in": "r²SCAN", "starting_structure": "a measured one from the Crystallography Open Database"}, "ground_state": {"method": "r²SCAN", "program": "our DFT code", "energy_above_hull_meV_per_atom": 33, "magnetic_order": "none"}, "notes_on_the_results": {"notes": ["The remaining notes are on the crystal's structure and ground state.", "The crystal's relaxation began in space group R3m with 13 atoms in the primitive cell, and ended within 0.03 Å of the higher symmetry of space group R-3m."]}, "run_times": {"this_property": ["Our DFT code, r²SCAN single point with Bader charges (13 atoms, 625 k-points): 12 s on 4 vCPUs (AMD EPYC)."]}}